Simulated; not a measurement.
{"formula": "Y2S3", "space_group": "Pnma", "property": "point defect", "of": {"defect": "P on S's site", "site": ["S", "4c", 0.1188, 0.25, 0.9445]}, "method": {"name": "r²SCAN supercell at one k-point, searched from several starting structures in PBEsol, corrected for its size, and set against HSE06's band edges", "program": "VASP 6.6.1, with our DFT code for the band edges and the permittivity, and pydefect 0.10.1 for the correction", "known_error": "Twenty-four acceptors' levels were 0.26 eV from measured ones on average, and mostly too deep; formation energies were 0.5 eV off for Schottky and Frenkel pairs, nearly all in halides, and a like calculation of neutral oxygen vacancies was 0.8 eV off."}, "notes": ["Only the nearest neighbours are listed, so longer bonds may be left out.", "The remaining notes are on the crystal's structure and ground state.", "A real form can lie above another if it is made at high pressure or temperature. DFT can also misrank two forms, as r²SCAN puts rutile above anatase, and hcp Co above bcc."], "caution": "Some of these results are doubtful; see the notes after them.", "structure": {"cell": {"a": 10.638, "b": 3.872, "c": 10.512}, "sites": [["Y", "4c", 0.0099, 0.25, 0.1869], ["Y", "4c", 0.1916, 0.25, 0.5046], ["S", "4c", 0.1188, 0.25, 0.9445], ["S", "4c", 0.273, 0.25, 0.1949], ["S", "4c", 0.4535, 0.25, 0.8729]], "relaxed_in": "r²SCAN", "starting_structure": "a calculated one from the Materials Project"}, "values": {"host_band_gap_eV": 1.45, "stable_charges": [3, 1, -1], "further_charges_may_be_stable": true, "transition_levels": [{"charges": "+3/+1", "above_valence_band_eV": 0.5, "below_conduction_band_eV": 0.95}, {"charges": "+1/-1", "above_valence_band_eV": 1.19, "below_conduction_band_eV": 0.26}], "formation_energy_with_fermi_level_at_valence_band_top_eV": {"+3": -1.0, "+2": -0.2, "+1": 0.01, "-1": 2.39}, "formation_energy_with_fermi_level_in_mid_gap_eV": 0.73, "growth_for_these_energies": {"favours_the_defect": "most", "chemical_potentials_from_elements_at_0_K_eV": {"P": -0.26, "S": -1.66}, "in_equilibrium_with": ["solid Y₆P₅S from Alexandria", "solid YPS from the Materials Project"]}}, "ground_state": {"method": "r²SCAN", "program": "our DFT code", "energy_above_hull_meV_per_atom": 17, "magnetic_order": "none"}, "notes_on_the_results": {"notes": ["Charges from +3 to −1 were calculated, in a supercell of 60 atoms whose images lie 10.5 Å apart. There, at one mean-value k-point, away from Γ, VASP relaxed 17 defect structures with PBEsol, and then, with r²SCAN, the best at each charge that the defect held. A relaxation stops, often at its first step in the second functional, once it is predicted to gain under 4 meV more in the first or 8 meV in the second, and that gain is counted. One that runs out of steps may have up to 50 meV left. The size correction (after Kumagai and Oba) uses a static permittivity of 16.5 to 18.2 by axis. Of three sites it is on the one that is lowest at a charge of −1, by 0.07 and 0.24 eV in PBEsol. Its other charges were started only there, and on another site its levels may differ.", "Aligned by the mean electrostatic potential, HSE06's valence-band top lies 0.37 eV below r²SCAN's, and its conduction-band bottom 0.08 eV above r²SCAN's, whose gap is 1.00 eV with the supercell's settings. Unless it is said below, a deep level stays put while those edges move, so its depth changes by that edge's shift.", "The level (+3/+1) takes more than one electron at once (negative U), and there the charge +2 lies 0.29 eV higher. The level (+1/−1) takes more than one electron at once, but there the charge 0 lies 0.04 eV higher with its electron self-trapped (and its self-interaction taken out), so near that a negative U isn't shown.", "At a charge of −1, it has 5 Y at 2.71 to 2.82 Å and 1 S at 3.11 Å, where S had 5 Y at 2.74 to 2.87 Å and 1 S at 3.10 Å. At a charge of +1, it has 1 S at 2.19 Å and 3 Y at 2.76 to 2.97 Å, where S had 5 Y at 2.74 to 2.87 Å and 1 S at 3.10 Å (of which 2 Y are now 2.95 Å away), and lies 0.3 Å off the site. At a charge of +3, it has 2 S at 2.11 to 2.14 Å and 2 Y at 2.81 to 2.91 Å, where S had 5 Y at 2.74 to 2.87 Å and 1 S at 3.10 Å (of which 3 Y are now 3.09 to 4.20 Å away and 1 S is now 3.63 Å away), and lies 1.2 Å off the site, and one S atom has moved 0.7 Å towards the defect's site.", "These further numbers aren't settled. The distortion that traps the electron costs 0.80 eV, so that its light would peak at 0.43 eV.", "With the Fermi level at the valence-band top, the formation energy is 1.24 eV at a charge of 0. By these runs that charge is never stable.", "With the Fermi level less than 0.33 eV above the valence-band top its energy is below zero, so it would form until it had pushed the Fermi level back.", "The remaining notes are on the crystal's structure and ground state.", "The crystal lies 17 meV per atom above another structure of this formula, one built by analogy with a form of Tm₂S₃, in space group Ia-3.", "Another structure of this formula, a measured one (COD 4030479) in space group P2_1/m, lies 7 meV per atom below the crystal.", "At its size, the gap in r²SCAN is typically 20 to 40% too narrow, by our tests, and can be under half the real one."]}, "run_times": {"this_property": ["Our DFT code, r²SCAN single point (20 atoms, 24 k-points): 11 s on 4 vCPUs (Intel Xeon).", "Our DFT code, HSE06 single point (20 atoms, 32 k-points): 57 s on 32 vCPUs (Intel Xeon).", "Our DFT code, r²SCAN single point with band energies (20 atoms, 48 k-points, bands at 4 k-points): 18 s on 4 vCPUs (Intel Xeon).", "Our DFT code, r²SCAN DFPT Γ-point phonons, permittivity and Born charges with their ground state (20 atoms, 72 k-points, further k-points of its own for the field's response): 2.7 min on 16 vCPUs (AMD EPYC).", "pydefect, finite-size charge corrections, 21 runs: 2 to 5 s each on 4 vCPUs, summing to 65 s.", "Its runs, timed or not, include those on the perfect crystal, and any on an element, but not those behind its hull of competing phases."]}}